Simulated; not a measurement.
{"formula": "NaPuSnBr6", "space_group": "P-31c", "property": "magnetic ground state among collinear orders", "method": {"name": "r²SCAN+rVV10", "program": "dft", "known_error": "On compounds of Ce, Yb and the actinides in our tests, it told rightly whether a magnet has a net moment or is an antiferromagnet in 29 of 41, and gave moments to 30 of 43 that have no magnetic order."}, "notes": ["The moments are spins alone, and a site's is that within a sphere whose radius is about 0.4 of its atom's shortest bond.", "The values with spin–orbit coupling rest on a further run, with no atom moved and the spins started along c. All the others leave it out. A small change in an actinide's spin doesn't show that the coupling matters little.", "A partly filled 5f shell has several states in r²SCAN, and a calculation can end in one that is up to 0.1 eV per atom above the lowest, with another gap and another ranking of the magnetic orders.", "The moments on plutonium are the spins alone, without the orbital moment, which opposes the spin and is usually as large or larger. The real moments on plutonium, and their order, may be quite different, or they may vanish. With five 5f electrons plutonium's real moment is about 1 μB at most, and with six it is zero, so a larger spin here doesn't mean a larger real moment.", "r²SCAN puts the filled 5f levels of plutonium too high and the empty ones too low, so the real gap may be much wider than r²SCAN's, as it was by 1.5 to 2 eV in our tests of three dioxides.", "With spin–orbit coupling a gap in r²SCAN+rVV10 is usually too narrow, so it needn't be nearer the real one than the gap without."], "caution": "Some of these results are doubtful; see the notes after them.", "structure": {"cell": {"a": 7.289, "c": 12.883}, "sites": [["Na", "2c", "1/3", "2/3", 0.25], ["Pu", "2d", "2/3", "1/3", 0.25], ["Sn", "2b", 0, 0, 0], ["Br", "12i", 0.0037, 0.3455, 0.624]], "relaxed_in": "r²SCAN+rVV10", "starting_structure": "a calculated one from the Alexandria database"}, "values": {"magnetic_order": "ferromagnetic", "kind_of_order_is_decided_in_this_method": false, "net_moment_μB_per_formula_unit": 5.0, "magnetisation_T": 0.2, "site_moments_μB": {"Pu": 4.8}, "with_spin_orbit": {"sizes_of_spin_moments_μB": {"Pu": 4.64}, "net_spin_moment_μB_per_formula_unit": 4.86}, "without_it_on_the_same_k_points": {"sizes_of_spin_moments_μB": {"Pu": 4.8}, "net_spin_moment_μB_per_formula_unit": 5.0}, "list_of_orders_from_another_structure_or_filling": [{"order": "parallel spins", "energy_meV_per_magnetic_atom": 0}, {"order": "spins opposed in all of the Pu–Pu pairs at 7.27 Å and all at 7.69 Å", "energy_meV_per_magnetic_atom": 0.2}, {"order": "spins opposed in half of the Pu–Pu pairs at 7.27 Å and all at 7.69 Å", "energy_meV_per_magnetic_atom": 0.4}, {"order": "spins opposed in half of the Pu–Pu pairs at 7.27 Å and none at 7.69 Å", "energy_meV_per_magnetic_atom": 0.6}]}, "ground_state": {"method": "r²SCAN+rVV10", "program": "dft", "energy_above_hull_meV_per_atom": 45}, "notes_on_the_results": {"notes": ["By their coarse meshes of k-points, the list's energies can be several meV off.", "The runs in the list of orders had another structure, spin state or filling of the orbitals than the ground state, so their energies don't measure the coupling of its spins.", "The magnetic order is undecided, since the lowest states are too close to rank with confidence. One of them has opposed spins and no net moment, and the values are for another. The spins lie 7.3 Å or more apart and hardly couple, so they would be paramagnetic at all but the lowest temperatures.", "This is the lowest state found from 14 collinear starts. The list's distances and energies, per Pu, are from rougher runs with fewer k-points, on one structure close to the final one. With the two compared states relaxed and with the full k-points, the best other state lies 0.2 meV per Pu higher. The list leaves out further states, from +0.6 up.", "Parallel spins gain 271 meV per Pu on leaving the crystal's symmetry, under which the electrons share a degenerate level's orbitals equally. That comes from filling some of those orbitals rather than others, together with the distortion, and mostly from the filling if the atoms hardly move.", "Spin–orbit coupling, which the search of orders leaves out, splits an f shell's levels by itself, so the real crystal may gain nothing by distorting.", "A distortion to a lower symmetry strains the crystal by up to 0.5% and shifts atoms by up to 0.01 Å, which is averaged out in the structure that is given."]}}